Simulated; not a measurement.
{"what": "The passage of one Cr atom through monolayer 1H-MoTe₂ with O in place of one Te of the upper face.", "series": ["Metals through monolayer 1H-MoTe₂ with O in place of one Te of the upper face (the metal changes)", "Cr through openings in monolayer 1H-MoTe₂ (the opening changes)", "Cr through sheets with O in place of one chalcogen of the upper face (the sheet changes)"], "method": "Plane-wave PAW DFT in our DFT code, with a smooth cutoff about 540 eV, Gaussian smearing of 0.01 eV, a dipole correction and a search for lower electronic states at each minimum and top. Structures, and every value that names no other method, are from r²SCAN+rVV10 on Γ alone, at its own lattice constant. The values of HSE06+rVV10, rev-vdW-DF2, RPBE are single points at those structures, and not their own minima or saddles. HSE06's rVV10 has our DFT code's own fitted damping. RPBE has no dispersion. Each value under energies includes the change that r²SCAN+rVV10 gave on a Γ-centred 3×3 k-mesh. The periodic cell is neutral, with one guest, and the sheet free-standing, with no substrate, metal film or field. Energies are static, with no zero-point or thermal terms, and with collinear spin and no spin–orbit coupling.", "search": "The learned potential PET-MAD-S 1.6 proposed the structures: it dropped the atom on up to ten spots of each face (or of one, where they're alike) and put it at 16 random places in the sheet, all within 2.6 Å of the defect's middle, and relaxed 13 ways through, of which 1 had its minima relaxed in DFT. The minima and tops given here were then relaxed in r²SCAN+rVV10, with every atom free and the cell fixed, the tops by a climbing elastic band. The atom was also dropped into the widest channel, and straight over the potential's best landing, in r²SCAN+rVV10 itself. The path is the lowest over all those hops, which may be joined through copies by symmetry. Hops that looked far lower than the highest weren't climbed. No path was tried on which the atom stays behind in place of one of the sheet's, so a lower route may exist. The landings and the path were chosen on the coarser k-mesh. In choosing the deepest minimum, two more within 0.15 eV of the lowest were also compared on the finer one.", "lab_check": "The barriers are unchecked, as we found no measured one for a metal's passage through a known opening. Against related measurements, mostly on supported sheets or bulk crystals, r²SCAN+rVV10 missed two of our marks. Taking a top under the free atom's energy plus 0.3 eV as passable, it gave 4 of 5 reported outcomes (3 of them inferred with DFT's help), but not the only one that was blocked, Au at bilayer silica. For K on graphene it gave a binding 46% (0.46 eV) stronger, and a height just over 7% lower, than those on graphite, against marks of 25% and 7%. It met our marks on 6 bond lengths in graphene's holes (1.2% off on average; 4 are EXAFS fits of N-doped carbon powders) and on adatoms' sites and magnetism (5 of 6 right, but not Co's site).", "known_errors": "The search can miss a lower path or minimum. A second one, with other random starts and twice the effort, moved 5 of 58 random cases' barriers by over 0.1 eV: one down by 0.4 eV (53%), and four up by 8 to 14%. Another learned potential led DFT to a barrier over 0.1 eV lower in 2 of 27 (by 4 to 5%), and to such a deeper minimum in 1 of 28 (by 7% of its binding). Cells about twice as large moved 10 barriers by 0.05 eV on average (1.5% of their mean, but 45% of the smallest), and their binding energies by up to 7%, though the cases that depend most on the k-mesh weren't among them. In 4 cases VASP, on the same structures, differed by up to 0.02 eV in the barrier (at most 8%) and up to 0.13 eV in the binding energy (29% of that one).", "definitions": "A minimum counts if the guest has pulled none of the sheet's atoms from its place and lies within 3.4 Å of the defect's axis, or else only where no other was found. A landing is the lowest such one that an atom dropped from that side relaxed into, which can lie within the sheet, or at which the proposed paths stopped at over 2.3 Å from the middle on that side, if the way from there has the same top. A barrier is the path's top over that landing, so it leaves out the energy to get away again afterwards. The binding energy is the free atom's and the empty sheet's, less that of the deepest minimum that counts, which needn't lie on the path. A height is over the sheet's middle plane, as that lies about the atom. The solid metal is antiferromagnetic bcc Cr.", "empty_sheet": {"cell": "Mo21O1Te41", "unstrained_lattice_constant_A": 3.54, "faces_are_alike": false, "widest_straight_channel_radius_to_the_nuclei_A": 1.92, "cell_moment_muB": {"r²SCAN+rVV10": 0.0, "HSE06+rVV10": 0.0, "rev-vdW-DF2": 0.0, "RPBE": 0.0}, "highest_filled_and_lowest_empty_level_from_the_upper_vacuum_eV": {"r²SCAN+rVV10": [-5.13, -4.0], "HSE06+rVV10": [-5.37, -3.89]}, "about": "This is the lowest form that was found from starts near the plain cut. One whose atoms have hopped to other sites could be lower.", "largest_move_as_the_opening_relaxed_A": 0.35}, "free_atom_moment_muB": {"r²SCAN+rVV10": 6.0, "HSE06+rVV10": 6.0, "rev-vdW-DF2": 6.0, "RPBE": 6.0}, "outcome": "A trap lies on the path, out of which the atom has to climb about 1.6 eV in r²SCAN+rVV10, more than the barrier from above. In r²SCAN+rVV10 the cell's moment is 6 μB at the upper landing and 4 at the top, so the barrier assumes that the spin changes freely on the way.", "energies": {"barrier_from_above_eV": {"r²SCAN+rVV10": 1.35, "HSE06+rVV10": 1.6, "rev-vdW-DF2": 1.1, "RPBE": 1.07}, "barrier_from_below_eV": {"r²SCAN+rVV10": 0.89, "HSE06+rVV10": 1.07, "rev-vdW-DF2": 0.68, "RPBE": 0.84}, "binding_energy_eV": {"r²SCAN+rVV10": 1.85, "HSE06+rVV10": 1.79, "rev-vdW-DF2": 2.01, "RPBE": 1.3}, "top_over_the_free_atom_eV": {"r²SCAN+rVV10": -0.25, "HSE06+rVV10": -0.08, "rev-vdW-DF2": -0.42, "RPBE": 0.18}, "top_over_the_deepest_minimum_eV": {"r²SCAN+rVV10": 1.6, "HSE06+rVV10": 1.7, "rev-vdW-DF2": 1.59, "RPBE": 1.48}, "deepest_minimum_over_the_solid_metal_eV": {"r²SCAN+rVV10": 1.9}, "top_over_the_solid_metal_eV": {"r²SCAN+rVV10": 3.5}, "deepest_minimum_over_an_adatom_on_the_perfect_sheet_eV": {"r²SCAN+rVV10": -0.72, "HSE06+rVV10": -0.68, "rev-vdW-DF2": -0.91, "RPBE": -0.64}, "top_over_an_adatom_on_the_perfect_sheet_eV": {"r²SCAN+rVV10": 0.88, "HSE06+rVV10": 1.02, "rev-vdW-DF2": 0.68, "RPBE": 0.84}}, "agreement": {"barrier_from_above": "The 4 functionals span 0.53 eV (39% of r²SCAN+rVV10's value), and agree on the sign.", "binding_energy": "The 4 functionals span 0.71 eV (38% of r²SCAN+rVV10's value), and agree on the sign.", "top_over_the_free_atom": "The 4 functionals span 0.60 eV (240% of r²SCAN+rVV10's value), and differ in sign."}, "landing_from_above": {"height_A": 2.86, "nearest_neighbours_A": {"O": [1.96], "Te": [2.89, 2.9], "Mo": [2.99]}, "guest_hirshfeld_moment_muB": 4.49, "guest_bader_charge_e": 0.77, "largest_move_of_a_sheet_atom_A": 0.12, "cell_moment_muB": {"r²SCAN+rVV10": 6.0, "HSE06+rVV10": 6.0, "rev-vdW-DF2": 6.0, "RPBE": 6.0}, "highest_filled_and_lowest_empty_level_from_the_upper_vacuum_eV": {"r²SCAN+rVV10": [-4.21, -3.92], "HSE06+rVV10": [-4.54, -3.67]}}, "landing_from_below": {"height_A": -3.54, "nearest_neighbours_A": {"Te": [2.73, 2.73, 2.73]}, "guest_hirshfeld_moment_muB": 4.74, "guest_bader_charge_e": 0.54, "largest_move_of_a_sheet_atom_A": 0.12, "cell_moment_muB": {"r²SCAN+rVV10": 6.0, "HSE06+rVV10": 6.0, "rev-vdW-DF2": 6.0, "RPBE": 6.0}, "highest_filled_and_lowest_empty_level_from_the_upper_vacuum_eV": {"r²SCAN+rVV10": [-4.34, -4.03], "HSE06+rVV10": [-4.58, -3.96]}}, "deepest_minimum": {"height_A": 1.89, "nearest_neighbours_A": {"O": [1.8], "Mo": [2.46], "Te": [2.77, 2.78]}, "guest_hirshfeld_moment_muB": 3.47, "guest_bader_charge_e": 0.89, "sheet_bonds_opened": ["Mo–O from 2.06 to 3.38 Å"], "largest_move_of_a_sheet_atom_A": 0.79, "cell_moment_muB": {"r²SCAN+rVV10": 4.0, "HSE06+rVV10": 4.0, "rev-vdW-DF2": 4.0, "RPBE": 4.0}, "highest_filled_and_lowest_empty_level_from_the_upper_vacuum_eV": {"r²SCAN+rVV10": [-4.73, -4.01], "HSE06+rVV10": [-5.08, -3.94]}}, "top_of_the_path": {"height_A": -2.08, "nearest_neighbours_A": {"Mo": [2.45], "Te": [2.46, 2.54, 2.62]}, "guest_hirshfeld_moment_muB": 3.51, "guest_bader_charge_e": 0.68, "sheet_bonds_opened": ["Mo–Te from 2.73 to 4.06 Å"], "largest_move_of_a_sheet_atom_A": 0.95, "cell_moment_muB": {"r²SCAN+rVV10": 4.0, "HSE06+rVV10": 4.0, "rev-vdW-DF2": 4.0, "RPBE": 4.0}, "highest_filled_and_lowest_empty_level_from_the_upper_vacuum_eV": {"r²SCAN+rVV10": [-4.87, -4.17], "HSE06+rVV10": [-5.16, -4.06]}, "energy_of_bending_the_sheet_alone_eV": 2.9}, "path": {"about": "From above to below, in r²SCAN+rVV10, without the finer mesh. Energies count from the landing from above, and the images' include the smearing's entropy.", "steps": [{"minimum_eV": 0.0, "height_A": 2.86, "nearest_neighbours_A": {"O": [1.96], "Te": [2.89, 2.9], "Mo": [2.99]}}, {"hop": "climbed", "top_eV": 0.26, "images_height_A": [2.86, 2.7, 2.54, 2.12, 1.89], "images_eV": [0.0, -0.07, 0.26, -0.12, -0.23], "images_cell_moment_muB": [6.0, 4.0, 4.0, 4.0, 4.0], "its_dips_relaxed": [{"minimum_eV": -0.08, "height_A": 2.71, "nearest_neighbours_A": {"O": [1.97], "Mo": [2.74], "Te": [2.81, 2.83]}}]}, {"minimum_eV": -0.23, "height_A": 1.89, "nearest_neighbours_A": {"O": [1.8], "Mo": [2.46], "Te": [2.77, 2.78]}}, {"hop": "climbed", "top_eV": 0.24, "images_height_A": [1.89, 1.67, 1.17, 0.62, 0.15, -0.03], "images_eV": [-0.23, -0.16, -0.08, 0.24, 0.08, 0.09], "images_cell_moment_muB": [4.0, 4.0, 2.0, 0.0, 0.0, 2.0]}, {"minimum_eV": 0.09, "height_A": -0.03, "nearest_neighbours_A": {"O": [2.03], "Mo": [2.36, 2.36, 2.44], "Te": [2.66, 2.66, 2.71, 2.71, 2.74]}}, {"hop": "climbed", "top_eV": 0.37, "images_height_A": [-0.03, -0.1, -0.13, -0.06, 0.06], "images_eV": [0.09, 0.37, 0.25, 0.04, -0.15], "images_cell_moment_muB": [2.0, 2.0, 0.0, 2.0, 2.0]}, {"minimum_eV": -0.15, "height_A": 0.06, "nearest_neighbours_A": {"O": [2.1], "Mo": [2.53, 2.64, 2.69], "Te": [2.62, 2.64, 2.79, 2.9]}}, {"hop": "climbed", "top_eV": 0.63, "images_height_A": [0.06, -0.22, -0.62, -0.85, -0.73], "images_eV": [-0.15, 0.36, 0.52, 0.63, 0.29], "images_cell_moment_muB": [2.0, 2.0, 2.0, 2.0, 2.0]}, {"minimum_eV": 0.29, "height_A": -0.73, "nearest_neighbours_A": {"Mo": [2.33, 2.94, 3.07], "Te": [2.47, 2.57, 2.66, 2.67]}}, {"hop": "climbed", "top_eV": 1.35, "images_height_A": [-0.73, -0.87, -1.21, -1.64, -2.08, -2.87, -3.54], "images_eV": [0.29, 0.49, 1.0, 1.24, 1.35, 0.98, 0.46], "images_cell_moment_muB": [2.0, 2.0, 4.0, 4.0, 4.0, 4.0, 6.0]}, {"minimum_eV": 0.46, "height_A": -3.54, "nearest_neighbours_A": {"Te": [2.73, 2.73, 2.73]}}], "crosses_this_far_from_the_axis_A": 1.9}, "structures": {"about": "Cartesian positions in Å, from r²SCAN+rVV10, of the guest and of 24 of the sheet's atoms about its way.", "cell": [[15.928, 3.065, 0.0], [-10.619, 12.261, 0.0], [0.0, 0.0, 18.0]], "empty": ["Mo -1.58 0.92 -0.10", "O 0.00 0.00 0.85", "Te 0.00 0.00 -2.14", "Mo -3.54 4.06 0.02", "Te -1.72 2.95 1.76", "Te -1.78 3.04 -1.80", "Mo 3.52 -2.03 -0.02", "Mo 1.58 0.91 -0.10", "Te 3.41 0.01 1.76", "Te 3.52 0.02 -1.80", "Mo 0.00 4.06 -0.02", "Te 1.72 2.94 1.76", "Te 1.78 3.03 -1.80", "Mo -3.52 -2.03 -0.02", "Te -1.69 -2.96 1.76", "Te -1.75 -3.06 -1.80", "Mo -5.28 1.04 0.02", "Te -3.40 0.02 1.76", "Te -3.52 0.02 -1.80", "Te -5.29 3.06 1.84", "Te -5.32 3.07 -1.77", "Mo 0.00 -1.82 -0.10", "Te 1.69 -2.96 1.76", "Te 1.74 -3.06 -1.80"], "landing_from_above": ["Cr -0.75 0.41 2.71", "Mo -1.64 0.92 -0.10", "O -0.03 -0.05 0.95", "Te -0.06 -0.03 -2.12", "Mo -3.54 4.05 0.02", "Te -1.71 2.98 1.78", "Te -1.77 3.04 -1.79", "Mo 3.52 -2.04 -0.03", "Mo 1.52 0.85 -0.11", "Te 3.43 0.04 1.72", "Te 3.54 0.05 -1.78", "Mo 0.01 4.06 -0.01", "Te 1.75 2.92 1.73", "Te 1.82 3.02 -1.77", "Mo -3.52 -2.04 -0.01", "Te -1.70 -2.97 1.77", "Te -1.77 -3.08 -1.81", "Mo -5.30 1.05 0.03", "Te -3.46 -0.01 1.78", "Te -3.55 0.01 -1.79", "Te -5.31 3.07 1.84", "Te -5.32 3.08 -1.77", "Mo -0.02 -1.88 -0.11", "Te 1.70 -2.95 1.75", "Te 1.74 -3.05 -1.82"], "landing_from_below": ["Cr -1.92 1.12 -3.67", "Mo -1.57 0.91 -0.15", "O 0.00 0.00 0.79", "Te 0.08 -0.05 -2.22", "Mo -3.58 4.08 0.02", "Te -1.73 2.94 1.72", "Te -1.78 3.11 -1.81", "Mo 3.52 -2.03 -0.02", "Mo 1.60 0.92 -0.11", "Te 3.41 0.02 1.76", "Te 3.55 0.02 -1.80", "Mo 0.04 4.07 -0.02", "Te 1.72 2.93 1.76", "Te 1.80 3.04 -1.81", "Mo -3.51 -2.06 -0.02", "Te -1.69 -2.96 1.76", "Te -1.74 -3.08 -1.81", "Mo -5.32 1.07 0.02", "Te -3.40 0.03 1.72", "Te -3.58 -0.01 -1.80", "Te -5.30 3.07 1.85", "Te -5.34 3.09 -1.78", "Mo 0.00 -1.84 -0.11", "Te 1.69 -2.96 1.76", "Te 1.75 -3.08 -1.79"], "deepest_minimum": ["Cr -0.86 0.52 1.86", "Mo -2.06 1.19 -0.18", "O 0.59 -0.35 1.25", "Te -0.12 0.07 -1.79", "Mo -3.52 4.15 -0.04", "Te -1.81 3.12 1.81", "Te -1.79 3.21 -1.92", "Mo 3.56 -2.05 -0.02", "Mo 1.76 0.86 0.03", "Te 3.58 -0.05 1.82", "Te 3.53 0.00 -1.81", "Mo -0.03 4.06 0.01", "Te 1.70 2.94 1.81", "Te 1.75 2.98 -1.74", "Mo -3.52 -2.00 0.00", "Te -1.69 -2.95 1.80", "Te -1.70 -3.01 -1.74", "Mo -5.36 0.97 -0.04", "Te -3.59 0.01 1.81", "Te -3.67 -0.05 -1.92", "Te -5.31 3.06 1.72", "Te -5.32 3.07 -1.80", "Mo 0.14 -1.97 0.02", "Te 1.83 -3.08 1.82", "Te 1.77 -3.07 -1.81"], "top_of_the_path": ["Cr -1.52 1.40 -2.30", "Mo -1.54 0.50 -0.02", "O 0.15 -0.11 0.81", "Te 0.32 -0.35 -2.27", "Mo -3.61 4.19 -0.11", "Te -1.75 2.87 1.42", "Te -1.88 3.84 -2.31", "Mo 3.52 -2.05 0.03", "Mo 1.65 0.89 -0.19", "Te 3.39 0.05 1.75", "Te 3.62 -0.02 -1.80", "Mo -0.01 4.14 -0.21", "Te 1.62 2.94 1.64", "Te 1.78 3.02 -1.91", "Mo -3.57 -2.06 0.04", "Te -1.67 -2.96 1.80", "Te -1.74 -3.09 -1.71", "Mo -5.31 1.06 -0.01", "Te -3.50 0.00 1.80", "Te -3.63 -0.08 -1.83", "Te -5.24 3.09 1.78", "Te -5.37 3.09 -1.82", "Mo 0.13 -1.97 -0.06", "Te 1.74 -3.01 1.86", "Te 1.83 -3.20 -1.76"]}, "run_times": ["relaxation with r²SCAN+rVV10 in our DFT code (3 atoms): 9 s on 8 vCPUs (AMD EPYC).", "starting structures, relaxed by the learned potential PET-MAD-S 1.6 (63 atoms): 37 s on 4 vCPUs (AMD EPYC).", "r²SCAN+rVV10 relaxations in our DFT code, with searches for lower electronic states, 21 runs (63 to 64 atoms): 151 to 2,688 s each on 16 vCPUs (AMD EPYC, Intel Xeon).", "a search for resting places and paths, by the learned potential PET-MAD-S 1.6 (64 atoms): 814 s on 8 vCPUs (AMD EPYC).", "r²SCAN+rVV10 climbing elastic band in our DFT code, with a search for lower electronic states at its top, 6 runs (64 atoms): 1,526 to 7,766 s each on 16 vCPUs (Intel Xeon).", "single points in our DFT code, with searches for lower electronic states, by r²SCAN+rVV10, rev-vdW-DF2, RPBE, 8 runs (1 to 64 atoms): 54 to 2,111 s each on 16 vCPUs (AMD EPYC, AMD EPYC 9755, Intel Xeon).", "HSE06+rVV10 single point in our DFT code, started from r²SCAN+rVV10's, with searches for lower electronic states, 4 runs (64 atoms): 70 to 161 s each on one H100.", "single points in our DFT code, with searches for lower electronic states, by r²SCAN+rVV10 (63 atoms): 575 s on 16 vCPUs (Intel Xeon).", "HSE06+rVV10 single point in our DFT code, started from r²SCAN+rVV10's, with searches for lower electronic states, 2 runs (1 to 63 atoms): 17 to 50 s each on one H200.", "r²SCAN+rVV10 relaxation of the solid metal in our DFT code (2 atoms): 28 s on 8 vCPUs (AMD EPYC)."]}